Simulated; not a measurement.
{"formula": "Fe2CoPt9", "space_group": "P4/mmm", "property": "orbital make-up of the electronic states", "method": {"name": "r²SCAN, with Löwdin's projections of the states", "program": "our DFT code", "known_error": "In our tests on 61 crystals, our DFT code and VASP agreed within 0.05 eV on a centre and 1 point on a share nine times in ten, but another choice of orbitals often changes a share by 10 to 60% of itself, and typically moves a centre by 0.1 eV, or by 0.3 for an early metal's d and 0.7 for a metal's p."}, "notes": ["Our DFT code projects the states on free atoms' orbitals, made orthogonal by Löwdin's method, and our own script averages over energy, so counts and shares are approximate.", "A shell's centre is the mean energy of the middle 80% of its filled states, over all its element's atoms, and its marks are the means around their 10% and 90% points. Its count includes its share of the bonds, so a formally empty shell has one too.", "Energies are from the Fermi level, and states are counted down to −12 eV. A shell may have gaps between its marks, so its centre is a mean and needn't be a level. Weight in a distant band can pull a mark far out, and the centre too.", "Densities of states are of both spins, and are converged to about 5%, except beside narrow peaks and in dips. Those at the Fermi level are averaged over about 0.1 eV, so beside a steep edge they take in its tail.", "The rest of the states lies in shells that aren't named, such as most elements' outer s, or in no orbital, as between the atoms. Most metals' empty p shells aren't projected on, so their neighbours' counts and shares take in part of that weight.", "These states are calculated without spin–orbit coupling, which would split Pt 5d.", "The remaining notes are on the crystal's structure and ground state.", "r²SCAN can give a metal moments that are too large, or that the real one lacks, and can choose the wrong order."], "caution": "The crystal's structure or ground state is in some doubt; see the notes after the results.", "structure": {"cell": {"a": 3.874, "c": 11.661}, "sites": [["Fe", "2g", 0, 0, 0.3305], ["Co", "1a", 0, 0, 0], ["Pt", "1c", 0.5, 0.5, 0], ["Pt", "2e", 0, 0.5, 0.5], ["Pt", "2h", 0.5, 0.5, 0.3337], ["Pt", "4i", 0, 0.5, 0.1668]], "relaxed_in": "r²SCAN", "starting_structure": "a calculated one from the Alexandria database"}, "values": {"filled_shells": {"Fe 3d": {"electrons_per_atom": 6.4, "centre_eV": -4.14, "lower_mark_eV": -6.2, "upper_mark_eV": -1.3}, "Co 3d": {"electrons_per_atom": 7.5, "centre_eV": -2.87, "lower_mark_eV": -5.2, "upper_mark_eV": -0.6}, "Pt 5d": {"electrons_per_atom": 9.0, "centre_eV": -3.65, "lower_mark_eV": -6.3, "upper_mark_eV": -1.1}}, "states_at_the_fermi_level_per_eV_per_atom": 0.77, "mean_states_per_eV_per_atom_in_ranges_from_the_fermi_level": {"−1.5 to 0 eV": 0.95, "−0.3 to 0 eV": 0.78, "0 to 0.3 eV": 0.67, "0 to 1.5 eV": 0.85}, "shares_at_the_fermi_level_percent": {"Pt 5d": 79, "Fe 3d": 8, "Co 3d": 5, "the rest": 8}, "states_at_the_fermi_level_per_eV_per_atom_of_its_element": {"Fe 3d": 0.38, "Co 3d": 0.45, "Pt 5d": 0.81}}, "ground_state": {"method": "r²SCAN", "program": "our DFT code", "energy_above_hull_meV_per_atom": 0, "magnetic_order": "antiferromagnetic"}, "notes_on_the_results": {"notes": ["Within 1.5 eV of the Fermi level the density of states, per eV and atom and averaged over about 0.1 eV, is highest (1.81) at +0.85 eV. It stays above half of that from +0.63 to +1.08 eV. Within 1.5 eV of the Fermi level it is lowest (0.37) at the upper end of that range.", "The remaining notes are on the crystal's structure and ground state.", "In its magnetic order, a distortion strains the crystal by up to 0.4% and shifts atoms by up to 0.01 Å, which is averaged out in the structure that is given."]}, "run_times": {"this_property": ["Our DFT code, r²SCAN single point with density of states (24 atoms, 135 k-points, 918-point k-mesh for the density of states, spin-polarised): 3.6 min on 16 vCPUs (Intel Xeon)."]}}